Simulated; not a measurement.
{"series": "Ions by the loss of Cl from HfCl₄₋ₙ(NMe2)ₙ, in the gas", "what_changes": "the number of Cl ligands that NMe2 replaces, n", "about": "These values are gathered from the members' own records, and the series may have further members that aren't given here. A pair of members is compared in the methods that have both. The methods disagree on it if two put it in opposite orders, each by more than any stated margin, and it's otherwise too close to tell if one is within that margin. Signs are counted likewise. A percentage is null where the mean size is within the margin. Agreement between methods doesn't show that they're right.", "quantities": [{"quantity": "the threshold at 0 K of dissociative attachment, with the electron on what is lost, in eV", "methods_and_checks": ["A threshold is the least energy that an electron has to bring for the parts at rest, with no barrier or resonance calculated, and a negative one means that the step gives out energy. Single points in PySCF, in a triple-zeta basis with diffuse functions (quadruple zeta for CCSD(T)), on ωB97X-D3(BJ) structures, with a shared spin–orbit shift and, unless the value is vertical, zero-point energy. A member may never have been made. Each ion has the lowest form that any start reached. Other isomers weren't searched for, and may lie lower. Thresholds of attachment aren't checked against measurements."], "members": [{"member": "e⁻ + HfCl4 → HfCl3 + Cl⁻", "ωB97M-V": 1.64, "PBE0-D3(BJ)": 1.66, "r²SCAN-D4": 1.67, "B2GP-PLYP-D3(BJ)": 1.74, "CCSD(T)": 1.67}, {"member": "e⁻ + HfCl3(NMe2) → HfCl2(NMe2) + Cl⁻", "ωB97M-V": 1.73, "PBE0-D3(BJ)": 1.72, "r²SCAN-D4": 1.72, "B2GP-PLYP-D3(BJ)": 1.82, "CCSD(T)": 1.75}, {"member": "e⁻ + HfCl2(NMe2)2 → HfCl(NMe2)2 + Cl⁻", "ωB97M-V": 1.94, "PBE0-D3(BJ)": 1.89, "r²SCAN-D4": 1.89, "B2GP-PLYP-D3(BJ)": 2.02}, {"member": "e⁻ + HfCl(NMe2)3 → Hf(NMe2)3 + Cl⁻", "ωB97M-V": 2.15, "PBE0-D3(BJ)": 2.08, "r²SCAN-D4": 2.07, "B2GP-PLYP-D3(BJ)": 2.21}], "agreement": {"margin": 0.05, "all methods": {"on_each_member's_sign": {"agree": 4, "disagree": 0}, "on_each_pair's_order": {"agree": 5, "disagree": 0, "too_close_to_tell": 1}}, "PBE0-D3(BJ) against ωB97M-V": {"on_each_member's_sign": {"agree": 4, "disagree": 0}, "on_each_pair's_order": {"agree": 6, "disagree": 0}, "mean_difference": -0.0275, "mean_absolute_difference_as_percent_of_the_mean_size": 2.0, "mean_absolute_difference_in_changes_between_members_as_percent_of_their_mean_size": 17.8}, "r²SCAN-D4 against ωB97M-V": {"on_each_member's_sign": {"agree": 4, "disagree": 0}, "on_each_pair's_order": {"agree": 5, "disagree": 0, "too_close_to_tell": 1}, "mean_difference": -0.0275, "mean_absolute_difference_as_percent_of_the_mean_size": 2.3, "mean_absolute_difference_in_changes_between_members_as_percent_of_their_mean_size": 21.3}, "B2GP-PLYP-D3(BJ) against ωB97M-V": {"on_each_member's_sign": {"agree": 4, "disagree": 0}, "on_each_pair's_order": {"agree": 6, "disagree": 0}, "mean_difference": 0.0825, "mean_absolute_difference_as_percent_of_the_mean_size": 4.4, "mean_absolute_difference_in_changes_between_members_as_percent_of_their_mean_size": 7.5}, "CCSD(T) against ωB97M-V": {"on_each_member's_sign": {"agree": 2, "disagree": 0}, "on_each_pair's_order": {"agree": 1, "disagree": 0}, "mean_difference": 0.025, "mean_absolute_difference_as_percent_of_the_mean_size": 1.5, "mean_absolute_difference_in_changes_between_members_as_percent_of_their_mean_size": 11.1}}}, {"quantity": "the threshold at 0 K of dissociative ionisation, in eV", "methods_and_checks": ["A threshold is the least energy that an electron has to bring for the parts at rest, with no barrier or resonance calculated, and a negative one means that the step gives out energy. Single points in PySCF, in a triple-zeta basis with diffuse functions (quadruple zeta for CCSD(T)), on ωB97X-D3(BJ) structures, with a shared spin–orbit shift and, unless the value is vertical, zero-point energy. A member may never have been made. Each ion has the lowest form that any start reached. Other isomers weren't searched for, and may lie lower. The check that follows covers only the members that are marked as within it. On 16 measured thresholds of dissociative ionisation (of halomethanes, three hydrides and three carbonyls), ωB97M-V is off by a mean of 0.25 eV (2.1%), which passes the limit of 3% that was set beforehand, as do its trends."], "members": [{"member": "e⁻ + HfCl4 → HfCl3⁺ + Cl + 2 e⁻", "ωB97M-V": 13.0, "PBE0-D3(BJ)": 12.93, "r²SCAN-D4": 13.02, "B2GP-PLYP-D3(BJ)": 13.01, "CCSD(T)": 13.0}, {"member": "e⁻ + HfCl3(NMe2) → HfCl2(NMe2)⁺ + Cl + 2 e⁻", "ωB97M-V": 12.12, "PBE0-D3(BJ)": 12.03, "r²SCAN-D4": 12.12, "B2GP-PLYP-D3(BJ)": 12.09, "CCSD(T)": 12.08}, {"member": "e⁻ + HfCl2(NMe2)2 → HfCl(NMe2)2⁺ + Cl + 2 e⁻", "ωB97M-V": 11.49, "PBE0-D3(BJ)": 11.38, "r²SCAN-D4": 11.45, "B2GP-PLYP-D3(BJ)": 11.44}, {"member": "e⁻ + HfCl(NMe2)3 → Hf(NMe2)3⁺ + Cl + 2 e⁻", "ωB97M-V": 10.97, "PBE0-D3(BJ)": 10.84, "r²SCAN-D4": 10.89, "B2GP-PLYP-D3(BJ)": 10.89}], "agreement": {"margin": 0.05, "all methods": {"on_each_member's_sign": {"agree": 4, "disagree": 0}, "on_each_pair's_order": {"agree": 6, "disagree": 0}}, "PBE0-D3(BJ) against ωB97M-V": {"on_each_member's_sign": {"agree": 4, "disagree": 0}, "on_each_pair's_order": {"agree": 6, "disagree": 0}, "mean_difference": -0.1, "mean_absolute_difference_as_percent_of_the_mean_size": 0.8, "mean_absolute_difference_in_changes_between_members_as_percent_of_their_mean_size": 3.0}, "r²SCAN-D4 against ωB97M-V": {"on_each_member's_sign": {"agree": 4, "disagree": 0}, "on_each_pair's_order": {"agree": 6, "disagree": 0}, "mean_difference": -0.025, "mean_absolute_difference_as_percent_of_the_mean_size": 0.3, "mean_absolute_difference_in_changes_between_members_as_percent_of_their_mean_size": 5.1}, "B2GP-PLYP-D3(BJ) against ωB97M-V": {"on_each_member's_sign": {"agree": 4, "disagree": 0}, "on_each_pair's_order": {"agree": 6, "disagree": 0}, "mean_difference": -0.0375, "mean_absolute_difference_as_percent_of_the_mean_size": 0.4, "mean_absolute_difference_in_changes_between_members_as_percent_of_their_mean_size": 4.3}, "CCSD(T) against ωB97M-V": {"on_each_member's_sign": {"agree": 2, "disagree": 0}, "on_each_pair's_order": {"agree": 1, "disagree": 0}, "mean_difference": -0.02, "mean_absolute_difference_as_percent_of_the_mean_size": 0.2, "mean_absolute_difference_in_changes_between_members_as_percent_of_their_mean_size": 4.5}}}, {"quantity": "the threshold at 0 K of dissociative attachment, with the electron on what remains, in eV", "methods_and_checks": ["A threshold is the least energy that an electron has to bring for the parts at rest, with no barrier or resonance calculated, and a negative one means that the step gives out energy. Single points in PySCF, in a triple-zeta basis with diffuse functions (quadruple zeta for CCSD(T)), on ωB97X-D3(BJ) structures, with a shared spin–orbit shift and, unless the value is vertical, zero-point energy. A member may never have been made. Each ion has the lowest form that any start reached. Other isomers weren't searched for, and may lie lower. Thresholds of attachment aren't checked against measurements."], "members": [{"member": "e⁻ + HfCl4 → HfCl3⁻ + Cl", "ωB97M-V": 3.89, "PBE0-D3(BJ)": 3.98, "r²SCAN-D4": 4.14, "B2GP-PLYP-D3(BJ)": 3.92, "CCSD(T)": 3.75}, {"member": "e⁻ + HfCl3(NMe2) → HfCl2(NMe2)⁻ + Cl", "ωB97M-V": 4.47, "PBE0-D3(BJ)": 4.52, "r²SCAN-D4": 4.65, "B2GP-PLYP-D3(BJ)": 4.49, "CCSD(T)": 4.3}, {"member": "e⁻ + HfCl2(NMe2)2 → HfCl(NMe2)2⁻ + Cl", "ωB97M-V": 5.07, "PBE0-D3(BJ)": 5.05, "r²SCAN-D4": 5.16, "B2GP-PLYP-D3(BJ)": 5.05}, {"member": "e⁻ + HfCl(NMe2)3 → Hf(NMe2)3⁻ + Cl", "ωB97M-V": 5.62, "PBE0-D3(BJ)": 5.5, "r²SCAN-D4": 5.56, "B2GP-PLYP-D3(BJ)": 5.51}], "agreement": {"margin": 0.05, "all methods": {"on_each_member's_sign": {"agree": 4, "disagree": 0}, "on_each_pair's_order": {"agree": 6, "disagree": 0}}, "PBE0-D3(BJ) against ωB97M-V": {"on_each_member's_sign": {"agree": 4, "disagree": 0}, "on_each_pair's_order": {"agree": 6, "disagree": 0}, "mean_difference": 0.0, "mean_absolute_difference_as_percent_of_the_mean_size": 1.5, "mean_absolute_difference_in_changes_between_members_as_percent_of_their_mean_size": 12.1}, "r²SCAN-D4 against ωB97M-V": {"on_each_member's_sign": {"agree": 4, "disagree": 0}, "on_each_pair's_order": {"agree": 6, "disagree": 0}, "mean_difference": 0.115, "mean_absolute_difference_as_percent_of_the_mean_size": 3.0, "mean_absolute_difference_in_changes_between_members_as_percent_of_their_mean_size": 17.6}, "B2GP-PLYP-D3(BJ) against ωB97M-V": {"on_each_member's_sign": {"agree": 4, "disagree": 0}, "on_each_pair's_order": {"agree": 6, "disagree": 0}, "mean_difference": -0.02, "mean_absolute_difference_as_percent_of_the_mean_size": 0.9, "mean_absolute_difference_in_changes_between_members_as_percent_of_their_mean_size": 7.9}, "CCSD(T) against ωB97M-V": {"on_each_member's_sign": {"agree": 2, "disagree": 0}, "on_each_pair's_order": {"agree": 1, "disagree": 0}, "mean_difference": -0.155, "mean_absolute_difference_as_percent_of_the_mean_size": 3.7, "mean_absolute_difference_in_changes_between_members_as_percent_of_their_mean_size": 5.2}}}]}